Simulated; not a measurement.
{"formula": "MgTi2Si4O12", "space_group": "P1", "property": "electric field gradients and quadrupole couplings", "method": {"name": "r²SCAN+U (U = 1.4 eV on Ti)", "program": "dft", "known_error": "In our tests on 74 crystals, none a known magnet or with a U, 83 quadrupole couplings lay typically 10% from the measured ones, but small ones can be far off, and in four salts with nearly degenerate d orbitals Fe's Mössbauer splittings were mostly 1.6 to 3 times too large."}, "notes": ["The gradients are for atoms at rest. Vzz is the tensor's principal value of largest size. A coupling is the size of eQVzz/h, for the isotope's tabulated quadrupole moment Q (Stone, IAEA, INDC(NDS)-0833, 2021). A site's number counts its element's sites in the structure's order.", "The gradients are those of the magnetic state, whose order, uneven filling of the orbitals or slight distortion can give a site a gradient or an asymmetry that the structure's symmetry forbids. Where it makes a site's atoms differ, the largest is given. An NQR line leaves out the hyperfine field of that order, which would split it.", "The remaining notes are on the crystal's structure and ground state.", "r²SCAN+U can choose the wrong magnetic order, or give one to a crystal that really has none.", "A U can give moments to a compound with one d electron that really has none, as it does the metal SrVO₃, and VO₂, whose ions really pair.", "With a U, an order of the d orbitals can distort a crystal far more than it really does."], "caution": "Some of these results are doubtful; see the notes after them.", "structure": {"cell": {"a": 5.335, "b": 6.543, "c": 6.618, "alpha": 83.4, "beta": 74.75, "gamma": 74.98}, "sites": [["Mg", "1a", 0, 0, 0], ["Ti", "1a", 0.0081, 0.3862, 0.6228], ["Ti", "1a", 0.4992, 0.1898, 0.8127], ["Si", "1a", 0.0257, 0.894, 0.5185], ["Si", "1a", 0.4766, 0.6588, 0.9368], ["Si", "1a", 0.5221, 0.0667, 0.3397], ["Si", "1a", 0.9707, 0.48, 0.1162], ["O", "1a", 0.0331, 0.6654, 0.632], ["O", "1a", 0.0885, 0.3009, 0.9365], ["O", "1a", 0.1661, 0.6496, 0.0622], ["O", "1a", 0.3161, 0.9138, 0.3752], ["O", "1a", 0.4039, 0.2326, 0.5248], ["O", "1a", 0.4093, 0.9053, 0.8561], ["O", "1a", 0.59, 0.4745, 0.7694], ["O", "1a", 0.5973, 0.1424, 0.0953], ["O", "1a", 0.6829, 0.6232, 0.0863], ["O", "1a", 0.8284, 0.9388, 0.3566], ["O", "1a", 0.9148, 0.0719, 0.6987], ["O", "1a", 0.9622, 0.3699, 0.341]], "relaxed_in": "r²SCAN+U (U = 1.4 eV on Ti)", "starting_structure": "a calculated one from the Materials Project"}, "values": {"sites": {"Mg": {"Vzz_1e21_V_per_m2": -2.06, "asymmetry": 0.82, "isotope": "25Mg", "quadrupole_coupling_size_MHz": 9.92, "highest_NQR_line_MHz": 2.7}, "Ti1": {"Vzz_1e21_V_per_m2": 7.53, "asymmetry": 0.32, "Vzz_axis": "at 23° to its shortest bond (to O)", "isotope": "49Ti", "quadrupole_coupling_size_MHz": 45.0, "highest_NQR_line_MHz": 9.54}, "Ti2": {"Vzz_1e21_V_per_m2": 7.18, "asymmetry": 0.62, "Vzz_axis": "at 37° to its shortest bond (to O)", "isotope": "49Ti", "quadrupole_coupling_size_MHz": 42.9, "highest_NQR_line_MHz": 8.82}, "Si1": {"Vzz_1e21_V_per_m2": -2.15, "asymmetry": 0.34}, "Si2": {"Vzz_1e21_V_per_m2": -3.05, "asymmetry": 0.99}, "Si3": {"Vzz_1e21_V_per_m2": -3.52, "asymmetry": 0.79}, "Si4": {"Vzz_1e21_V_per_m2": -3.48, "asymmetry": 0.32}, "O1": {"Vzz_1e21_V_per_m2": 5.24, "asymmetry": 0.18, "isotope": "17O", "quadrupole_coupling_size_MHz": 3.24, "highest_NQR_line_MHz": 0.966}, "O2": {"Vzz_1e21_V_per_m2": 4.3, "asymmetry": 0.26, "isotope": "17O", "quadrupole_coupling_size_MHz": 2.66, "highest_NQR_line_MHz": 0.787}, "O3": {"Vzz_1e21_V_per_m2": 7.91, "asymmetry": 0.63, "isotope": "17O", "quadrupole_coupling_size_MHz": 4.9, "highest_NQR_line_MHz": 1.38}, "O4": {"Vzz_1e21_V_per_m2": 8.96, "asymmetry": 0.06, "isotope": "17O", "quadrupole_coupling_size_MHz": 5.54, "highest_NQR_line_MHz": 1.66}, "O5": {"Vzz_1e21_V_per_m2": 5.26, "asymmetry": 0.57, "isotope": "17O", "quadrupole_coupling_size_MHz": 3.26, "highest_NQR_line_MHz": 0.924}, "O6": {"Vzz_1e21_V_per_m2": 5.46, "asymmetry": 0.37, "isotope": "17O", "quadrupole_coupling_size_MHz": 3.38, "highest_NQR_line_MHz": 0.989}, "O7": {"Vzz_1e21_V_per_m2": 5.47, "asymmetry": 0.8, "isotope": "17O", "quadrupole_coupling_size_MHz": 3.39, "highest_NQR_line_MHz": 0.926}, "O8": {"Vzz_1e21_V_per_m2": 5.57, "asymmetry": 0.31, "isotope": "17O", "quadrupole_coupling_size_MHz": 3.45, "highest_NQR_line_MHz": 1.02}, "O9": {"Vzz_1e21_V_per_m2": 9.18, "asymmetry": 0.05, "isotope": "17O", "quadrupole_coupling_size_MHz": 5.68, "highest_NQR_line_MHz": 1.7}, "O10": {"Vzz_1e21_V_per_m2": 8.09, "asymmetry": 0.54, "isotope": "17O", "quadrupole_coupling_size_MHz": 5.01, "highest_NQR_line_MHz": 1.43}, "O11": {"Vzz_1e21_V_per_m2": 4.25, "asymmetry": 0.19, "isotope": "17O", "quadrupole_coupling_size_MHz": 2.63, "highest_NQR_line_MHz": 0.784}, "O12": {"Vzz_1e21_V_per_m2": 5.73, "asymmetry": 0.55, "isotope": "17O", "quadrupole_coupling_size_MHz": 3.55, "highest_NQR_line_MHz": 1.01}}}, "ground_state": {"method": "r²SCAN+U", "program": "dft", "energy_above_hull_meV_per_atom": 27, "magnetic_order": "antiferromagnetic"}, "notes_on_the_results": {"notes": ["Where the asymmetry is near 1, Vzz's sign and axis say little.", "The remaining notes are on the crystal's structure and ground state.", "The crystal's relaxation began in space group C2 with 19 atoms in the primitive cell, and didn't keep that symmetry.", "The electrons with a U may settle in several states, and this is the lowest that a search found in this cell."]}, "run_times": {"this_property": ["r²SCAN+U single point with electric field gradients (38 atoms, 120 k-points, spin-polarised): 2.5 min on 16 vCPUs (Intel Xeon)."]}}